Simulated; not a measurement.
{"formula": "CsInBrCl", "space_group": "R3m", "property": "relaxed structure and formation energy", "method": {"name": "r²SCAN+rVV10", "program": "dft"}, "notes": ["A learned potential took the relaxation's first steps, and DFT finished it. No distortion of lower symmetry was looked for, except any that an order of spins or orbitals brings, so the crystal may be unstable against one.", "The hull is built from a list of measured and predicted phases of these elements, in the same method. Most of those were relaxed by a learned potential and then loosely by DFT, which in a few left the potential's cell as it was.", "The formation energy is relative to bcc Cs, fcc In, solid Br₂ and Cl₂ molecules.", "Our list of phases has no other structure of this formula, so none was compared.", "The gap of a halide in r²SCAN+rVV10 is typically 25 to 35% too narrow, by our tests."], "values": {"formation_energy_eV_per_atom": -1.447, "energy_above_hull_meV_per_atom": 127, "cohesive_energy_eV_per_atom": 3.0, "band_gap_eV": 2.97, "gap_is_direct": false, "least_direct_gap_eV": 3.06, "density_g_per_cm3": 3.94, "volume_Å3_per_atom": 38.23, "magnetic_order": "none", "dimensions_of_bonding": 3, "is_polar": true, "nearest_neighbours_Å": {"In–Cl": 3.25, "In–Br": 3.28, "Cs–Cl": 3.41}, "neighbours": {"Cs": "3 Cl at 3.41 Å and 3 Br at 3.57 Å [CsCl₃Br₃ trigonal prism]", "In": "3 Cl at 3.25 Å and 3 Br at 3.28 Å [InCl₃Br₃ octahedron]", "Br": "3 In at 3.28 Å and 3 Cs at 3.57 Å", "Cl": "3 In at 3.25 Å and 3 Cs at 3.41 Å"}, "shortest_distances_of_other_pairs_Å": {"Cs–In": 3.96}, "lowest_mixture_of_other_formulas": [{"formula": "Cs3InBr6", "space_group": "P4_2/m", "share_of_atoms": 0.417, "formation_energy_eV_per_atom": -1.702, "structure_is_by_analogy": true}, {"formula": "Cs3InCl6", "space_group": "Pbcm", "share_of_atoms": 0.417, "formation_energy_eV_per_atom": -2.076, "structure_is_by_analogy": true}, {"formula": "In", "share_of_atoms": 0.167}], "energy_above_that_mixture_meV_per_atom": 127}, "structure": {"cell": {"a": 4.634, "c": 24.667}, "sites": [["Cs", "3a", 0, 0, 0], ["In", "3a", 0, 0, 0.1606], ["Br", "3a", 0, 0, 0.5709], ["Cl", "3a", 0, 0, 0.7524]], "relaxed_in": "r²SCAN+rVV10", "before_relaxation": {"source": "a calculated one from the Alexandria database", "space_group": "R3m", "cell": {"a": 4.771, "c": 24.904}, "sites": [["Cs", "3a", 0, 0, 0], ["In", "3a", 0, 0, 0.1616], ["Br", "3a", 0, 0, 0.5708], ["Cl", "3a", 0, 0, 0.7523]]}}, "notes_on_the_results": {"notes": ["Through its 3 Br and 3 Cl, In shares edges with 6 In. That count leaves out Cs.", "No moments survive from a start with parallel spins.", "The band gap is indirect, from a point near k = (0.34, 0.34, 0) to the zone-boundary point k = (0, 0, 1.5). The least direct gap lies at the zone-boundary point k = (0, 0, 1.5). Here k is in the reciprocal axes of the conventional cell."], "on_the_method": {"known_error": "On compounds with a large volume per atom in our tests, it missed measured formation enthalpies by 0.06 eV per atom and volumes by 1.7% on average. Its competing phases and elements may have used any of our builds. Put on one zero, their energies agreed within 0.13 meV per atom in nine of ten, but about one magnetic run in fifty ended in another state."}}, "run_times": {"relaxation_and_ground_state": ["The learned potential PET-MAD, first guess at the structure, which DFT may not use (4 atoms): 12 s on 4 vCPUs (Intel Xeon).", "r²SCAN+rVV10 single point (4 atoms, 64 k-points, spin-polarised): 9 s on 4 vCPUs (Intel Xeon).", "r²SCAN+rVV10 relaxation, 2 runs (4 atoms): 7 s (256 k-points, 2 steps) and 15 s (64 k-points, 7 steps) on 4 vCPUs.", "r²SCAN+rVV10 single point with band energies, 2 runs (4 atoms, 64 k-points): 11 s (bands at 14 k-points) and 15 s (bands at 49 k-points) on 4 vCPUs (Intel Xeon).", "Together these used 4.6 vCPU-minutes."]}}